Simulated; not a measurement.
{"material": "amorphous La₄₅Hf₂₇Si₂₀Al₈ oxide", "family": "amorphous high-κ oxides", "design": {"base": "La", "second": "Si", "second_percent": 20, "third": "Al", "third_percent": 8, "fourth": "Hf", "fourth_percent": 27, "nitrogen": 0}, "nominal_atomic_percent": {"Al": 2.93, "Hf": 9.87, "La": 16.45, "O": 63.44, "Si": 7.31}, "method": "One cell of this glass, which learned potentials quenched from the melt and DFT then relaxed. One cell's values scatter about the glass's. Springs kept the hot anions from pairing. So fast a quench leaves more disorder than a real glass has, and the composition may really crystallise or unmix. VASP then calculated the cells in r²SCAN+rVV10 at one k-point, without spin. A cell counts as relaxed if no force is over 0.15 eV/Å. A learned potential proposes how the ions follow a strain or a field, and directions in which it slides are pinned. That can leave one cell's modulus a fifth too high. The moduli are Voigt's averages, an upper bound. Neighbours are counted within 1.32 times the cation's usual distance to its three nearest anions, and their means are over the cations. The mean bond length averages each kind of bond's median. The formation energy is from the elements' crystals and molecules, whose runs had their own cutoff and k-meshes, with no correction. The electrons' responses are plain r²SCAN's. The spectrum is of independent electrons on a finer mesh, with the empty bands raised by HSE06's shift. Tauc's line is fitted where α is 30,000 to 200,000 per cm, and no gap is given where it ends well below the cells' lowest transitions. The index is at 633 nm, from ε∞ in a finite field, with that spectrum's dispersion.", "check_against_measurements": {"summary": "Against measurements on dense films and bulk glasses of oxides and oxynitrides, this method's mean error, and its root-mean-square error in a change, were: density 1% low and 5% (45 cases); Young's modulus 18% low and 21% (29 cases); index 1% high and 3% (34 cases); dielectric constant κ 3% low and 37% (76 cases); Tauc gap 13% low and 23% (31 cases, and 1 with no value). Over amorphous materials of all sorts, they were 1% high and 2% for 50 bond lengths, and 1% high and 13% for 53 coordination numbers. No formation energy or thermal conductivity was compared.", "properties": {"density": {"bar": "met", "least_change_taken_as_resolved": "12%"}, "Young's modulus": {"bar": "missed, with an error in a change of 21% (23% among films), against a bar of 11% and 64% for predicting no change", "least_change_taken_as_resolved": "26%"}, "refractive index": {"bar": "missed, with an error in a change of 4.1% among films, against a bar of 3.5% and 19% for predicting no change", "least_change_taken_as_resolved": "7%"}, "dielectric constant κ": {"bar": "missed, with an error in a change of 37% (45% among films), against a bar of 15% and 90% for predicting no change", "least_change_taken_as_resolved": "57%"}, "Tauc gap": {"bar": "missed, with an error in a change of 23%, against a bar of 9% and 39% for predicting no change", "least_change_taken_as_resolved": "26%"}, "mean bond length": {"bar": "missed, with an error in a change of 2.7% among films, against a bar of 2% and 22% for predicting no change", "least_change_taken_as_resolved": "4%"}, "mean coordination number": {"bar": "missed, with an error in a change of 13% (15% among films), against a bar of 10% and 69% for predicting no change", "least_change_taken_as_resolved": "17%"}}}, "known_limit": "In the comparison with measurements, five of nine films with much La or Zr had a calculated κ of 1.6 to 1.8 times the measured one, though two of LaLuO₃ had a third too little. So a rise in κ that comes from adding either may not be real.", "atoms_in_the_cell": {"Al": 3, "Hf": 10, "La": 17, "O": 66, "Si": 8}, "density_g_per_cm3": 6.056, "youngs_modulus_gpa": 101.991, "mean_coordination": 5.895, "mean_bond_length_angstrom": 2.224, "formation_energy_ev_per_atom": -3.596, "static_dielectric_constant": 15.434, "refractive_index": 1.912, "tauc_gap_ev": 5.911, "bulk_modulus_gpa": 90.373, "shear_modulus_gpa": 38.871, "electronic_dielectric_constant": 3.569, "hse06_gap_between_levels_at_gamma_ev": 5.398, "failures": [], "structure_from_the_learned_potential": {"cubic_cell_side_angstrom": 11.495, "positions_angstrom": {"Al": [[9.459, 5.914, 10.921], [7.203, 6.718, 9.227], [0.731, 6.048, 0.398]], "Hf": [[6.373, 0.957, 1.904], [0.264, 1.691, 4.078], [3.985, 10.046, 1.871], [7.336, 8.198, 6.321], [4.21, 5.73, 6.994], [10.301, 4.025, 1.958], [10.167, 6.308, 7.549], [4.612, 2.11, 6.79], [1.39, 0.269, 7.384], [3.336, 0.708, 4.19]], "La": [[7.675, 0.549, 10.092], [6.707, 8.689, 0.296], [4.006, 6.428, 1.552], [9.598, 11.366, 1.948], [0.276, 3.751, 9.304], [3.278, 2.419, 1.127], [6.203, 4.419, 3.851], [3.714, 8.859, 5.603], [0.954, 5.825, 5.233], [11.134, 9.489, 5.343], [7.426, 0.101, 5.612], [6.675, 3.897, 0.078], [9.266, 6.883, 3.414], [3.95, 0.423, 9.744], [7.546, 3.537, 7.949], [10.3, 9.142, 10.409], [1.954, 8.504, 8.682]], "O": [[1.251, 8.927, 10.872], [6.127, 5.691, 1.931], [8.9, 4.868, 0.746], [8.772, 9.373, 5.623], [2.983, 1.602, 7.762], [5.835, 1.541, 8.192], [6.761, 9.702, 7.568], [10.895, 11.21, 6.934], [8.007, 1.271, 0.818], [8.55, 10.067, 0.061], [10.685, 2.136, 2.348], [8.288, 7.186, 10.548], [7.985, 2.769, 9.991], [9.85, 5.19, 9.345], [1.466, 3.62, 4.537], [7.074, 7.013, 4.545], [8.155, 6.995, 7.749], [3.335, 10.263, 3.827], [8.691, 4.343, 3.668], [9.823, 11.239, 9.349], [5.947, 7.924, 9.399], [4.0, 2.698, 4.719], [2.423, 3.203, 10.312], [1.634, 7.967, 4.176], [10.438, 7.037, 5.604], [10.329, 2.702, 5.073], [11.059, 7.931, 8.329], [5.86, 10.509, 1.416], [5.228, 1.618, 11.416], [7.595, 2.752, 5.4], [8.713, 1.222, 7.549], [4.148, 9.528, 8.127], [1.894, 10.937, 9.098], [3.368, 4.259, 2.684], [6.21, 9.375, 4.889], [10.889, 11.396, 3.958], [9.109, 4.67, 6.361], [7.57, 8.51, 2.567], [4.875, 8.133, 3.145], [1.954, 1.552, 2.897], [5.826, 10.419, 9.939], [1.758, 9.42, 1.911], [3.489, 5.219, 5.073], [10.782, 6.913, 11.471], [0.313, 5.134, 7.449], [11.05, 5.407, 3.118], [11.39, 1.676, 8.301], [5.424, 7.219, 6.664], [6.634, 5.125, 9.432], [1.689, 0.876, 5.416], [2.007, 5.829, 10.668], [0.136, 4.364, 0.466], [2.772, 11.066, 0.39], [2.644, 7.03, 6.818], [7.578, 0.348, 3.383], [5.99, 2.901, 2.257], [5.331, 4.026, 6.717], [4.909, 0.5, 5.611], [1.478, 6.859, 1.775], [10.944, 8.489, 2.86], [4.266, 4.635, 11.411], [4.247, 8.513, 0.596], [4.335, 0.698, 2.432], [3.588, 5.076, 8.77], [1.724, 9.861, 6.631], [11.449, 10.827, 0.505]], "Si": [[6.406, 8.295, 3.663], [1.025, 8.151, 2.679], [8.992, 3.581, 5.134], [10.121, 0.628, 8.037], [3.017, 3.89, 4.213], [1.395, 10.141, 0.433], [3.135, 4.68, 10.258], [5.639, 9.365, 8.709]]}}, "structure_relaxed_by_dft": {"cubic_cell_side_angstrom": 11.473, "positions_angstrom": {"Al": [[9.447, 5.921, 10.909], [7.183, 6.712, 9.221], [0.743, 6.042, 0.388]], "Hf": [[6.368, 0.952, 1.913], [0.27, 1.678, 4.066], [3.979, 10.03, 1.872], [7.325, 8.168, 6.305], [4.202, 5.724, 6.975], [10.285, 4.016, 1.952], [10.138, 6.301, 7.538], [4.62, 2.112, 6.77], [1.385, 0.268, 7.373], [3.336, 0.705, 4.192]], "La": [[7.649, 0.568, 10.072], [6.695, 8.678, 0.298], [3.993, 6.407, 1.52], [9.582, 11.367, 1.943], [0.251, 3.728, 9.292], [3.307, 2.42, 1.136], [6.171, 4.4, 3.877], [3.704, 8.844, 5.591], [0.954, 5.811, 5.236], [11.108, 9.458, 5.335], [7.407, 0.084, 5.617], [6.689, 3.882, 0.11], [9.235, 6.855, 3.385], [3.94, 0.441, 9.716], [7.523, 3.554, 7.945], [10.274, 9.14, 10.375], [1.944, 8.475, 8.661]], "O": [[1.244, 8.916, 10.844], [6.115, 5.692, 1.941], [8.881, 4.917, 0.783], [8.746, 9.363, 5.606], [2.986, 1.589, 7.728], [5.842, 1.548, 8.176], [6.756, 9.677, 7.555], [10.868, 11.176, 6.914], [7.994, 1.323, 0.831], [8.527, 10.068, 0.063], [10.686, 2.127, 2.335], [8.28, 7.194, 10.528], [8.011, 2.779, 9.976], [9.816, 5.187, 9.33], [1.46, 3.605, 4.561], [7.042, 6.969, 4.54], [8.122, 6.958, 7.736], [3.315, 10.242, 3.817], [8.689, 4.32, 3.651], [9.781, 11.217, 9.321], [5.924, 7.908, 9.388], [4.002, 2.695, 4.703], [2.425, 3.177, 10.296], [1.615, 7.953, 4.171], [10.389, 7.004, 5.586], [10.309, 2.675, 5.072], [11.026, 7.938, 8.299], [5.865, 10.484, 1.444], [5.258, 1.582, 11.402], [7.561, 2.75, 5.38], [8.686, 1.23, 7.514], [4.135, 9.516, 8.097], [1.888, 10.923, 9.089], [3.339, 4.268, 2.67], [6.18, 9.334, 4.882], [10.873, 11.36, 3.944], [9.086, 4.648, 6.361], [7.545, 8.475, 2.563], [4.838, 8.098, 3.136], [1.971, 1.581, 2.898], [5.808, 10.408, 9.921], [1.756, 9.405, 1.899], [3.49, 5.211, 5.062], [10.783, 6.917, 11.427], [0.308, 5.14, 7.448], [11.048, 5.396, 3.095], [11.365, 1.665, 8.279], [5.421, 7.209, 6.663], [6.621, 5.12, 9.456], [1.681, 0.856, 5.401], [2.047, 5.822, 10.67], [0.122, 4.364, 0.441], [2.774, 11.062, 0.384], [2.63, 7.008, 6.802], [7.578, 0.346, 3.388], [5.931, 2.889, 2.271], [5.337, 4.028, 6.69], [4.911, 0.493, 5.599], [1.489, 6.843, 1.769], [10.909, 8.465, 2.832], [4.29, 4.602, 11.381], [4.254, 8.507, 0.582], [4.33, 0.682, 2.433], [3.59, 5.046, 8.743], [1.718, 9.84, 6.624], [11.43, 10.836, 0.491]], "Si": [[6.372, 8.249, 3.653], [1.019, 8.133, 2.665], [8.973, 3.563, 5.125], [10.092, 0.625, 8.006], [3.004, 3.883, 4.2], [1.396, 10.138, 0.422], [3.146, 4.655, 10.234], [5.623, 9.35, 8.691]]}}, "run_times": ["melt and quench on the learned potential PET-MAD-S 1.6 (with VASP's single points, to correct its pressure), 6 runs (96 to 104 atoms): 7,924 to 13,511 s each on 4 vCPUs (AMD EPYC).", "r²SCAN+rVV10 relaxation in VASP, 6 runs (96 to 104 atoms): 446 to 2,473 s each on 16 vCPUs (AMD EPYC, Intel Xeon).", "r²SCAN response to a field in VASP, 4 runs (101 to 104 atoms): 1,740 to 4,808 s each on 16 vCPUs (AMD EPYC, Intel Xeon).", "r²SCAN+rVV10 force constants in VASP, 4 runs (101 to 104 atoms): 623 to 1,380 s each on 16 vCPUs (AMD EPYC, Intel Xeon).", "r²SCAN+rVV10 elastic constants in VASP, 6 runs (96 to 104 atoms): 1,791 to 3,587 s each on 16 vCPUs (AMD EPYC, Intel Xeon).", "HSE06 levels in VASP, 4 runs (101 to 104 atoms): 437 to 583 s each on 16 vCPUs (AMD EPYC).", "r²SCAN optical spectrum in VASP, 4 runs (101 to 104 atoms): 640 to 1,254 s each on 16 vCPUs (AMD EPYC, Intel Xeon).", "r²SCAN response to a field in VASP (again, by damped steps, as the Born charges had missed their sum rule) (101 atoms): 2,585 s on 16 vCPUs (Intel Xeon)."]}